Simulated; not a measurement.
{"formula": "Pt2Te3", "space_group": "R-3m", "property": "phonon-limited electrical resistivity", "method": {"name": "Harmonic phonons and their coupling to the electrons by linear response in r²SCAN, without spin–orbit coupling, and then the Boltzmann equation, whose result our own script scales to the converged plasma energy", "program": "dft", "known_error": "In our tests it gave 0.35 to 1.6 times the measured resistivities of 37 compounds, and typically 0.85 times."}, "notes": ["The mesh of phonons stands for a supercell 20 Å wide. The electrons' smearing of 0.4 eV, with which the phonons were calculated, can hide a weak charge-density wave. For the sums over the Fermi surface, the phonons and their coupling were interpolated onto a much denser mesh.", "The resistivity that is given without an axis is the inverse of the conductivity's mean over directions, the mean free path is a mean too, and the plasma energy a root mean square.", "The wire is a square one along the best of three directions at right angles, whose walls scatter every electron diffusely. Wires in other directions may differ: in our two tests on cubic metals, they gave up to 7% more in NiAl, and about twice as much in ReO₃.", "Spin–orbit coupling is left out, which may matter with Pt.", "In our tests on 20 superconductors, λ in r²SCAN was typically 1.5 times the value inferred from experiment."], "values": {"resistivity_300K_microohm_cm": 27, "resistivity_by_axis_300K_microohm_cm": {"a": 20, "c": 76}, "resistivity_rise_300K_percent_per_K": 0.35, "resistivity_77K_microohm_cm": 5.2, "resistivity_of_8nm_wire_along_best_of_three_axes_300K_microohm_cm": 44, "current_weighted_mean_free_path_300K_nm": 12, "drude_lifetime_300K_fs": 18, "electronic_thermal_conductivity_by_wiedemann_franz_300K_W_per_m_K": 27, "plasma_energy_eV": 3.2, "plasma_energy_by_axis_eV": {"a": 3.7, "c": 2.0}, "root_mean_square_fermi_speed_1e6_m_per_s": 0.6, "states_of_both_spins_at_fermi_level_per_eV_per_atom": 0.27, "electron_phonon_coupling_lambda": 0.26, "transport_electron_phonon_coupling": 0.24, "phonon_energy_below_which_half_of_the_transport_coupling_lies_meV": 12, "phonon_energy_below_which_half_of_the_resistivity_at_77K_lies_meV": 9.7}, "structure": {"cell": {"a": 4.012, "c": 51.653}, "sites": [["Pt", "6c", 0, 0, 0.0514], ["Pt", "6c", 0, 0, 0.1526], ["Te", "6c", 0, 0, 0.2551], ["Te", "6c", 0, 0, 0.3584], ["Te", "6c", 0, 0, 0.4625]], "relaxed_in": "r²SCAN+rVV10", "starting_structure": "a measured one from the Crystallography Open Database"}, "ground_state": {"method": "r²SCAN+rVV10", "program": "dft", "energy_above_hull_meV_per_atom": 0, "magnetic_order": "none"}, "notes_on_the_results": {"notes": ["The values aren't for the structure given, but for the one to which it relaxes again in r²SCAN without dispersion forces, where its volume is 3.5% larger and its cell's proportions change by 3%.", "In μΩ cm, the resistivity is 1207 times the transport coupling, λ_tr, over the square of the plasma energy in eV, times 0.98 for how fully 300 K excites the phonons, and times 0.96 for the rest: the current favours the states that scatter least, and the bands change within kT of the Fermi level. The rise with temperature and the value at 77 K are by Ziman's formula, which at 77 K lay 10 to 80% above the full Boltzmann equation in our tests.", "The mean free path isn't scaled to the converged plasma energy, and its convergence with the mesh for the Fermi surface wasn't checked. With an eighth of the points on the mesh for the Fermi surface, the resistivity comes out within 1%, and the wire's differs by 2%. The full mesh's density of states is within 3% of the converged one. There were 2 runs, in which the phonons' mesh, the k-points and the Fermi surface's mesh stood for supercells of the following widths. At 16, 32 and 97 Å, the softest phonons depended much on their interpolation, and λ was 0.27. The run at 20, 40 and 121 Å gave this result. At q = (0, 0, 1.5) and q = (0.5, 0, 0.5) in the reciprocal axes of the cell that is given, where a distortion would double the primitive cell, the phonons are merely interpolated, so an instability there could be missed."]}, "run_times": {"this_property": ["r²SCAN single point (10 atoms, 49 k-points): 6 s on 4 vCPUs (AMD EPYC).", "r²SCAN relaxation, 2 runs (10 atoms): 10 s (196 k-points, 6 steps) and 13 s (400 k-points, 4 steps) on 16 vCPUs (AMD EPYC).", "r²SCAN DFPT electron–phonon coupling with its ground state, Boltzmann resistivity and Eliashberg equations, 2 runs (10 atoms): 4.1 h (128 k-points, 16-point q-mesh, 3,456-point fine k- and q-mesh) and 7.7 h (200 k-points, 25-point q-mesh, 5,400-point fine k- and q-mesh) on 60 vCPUs (Intel Xeon).", "Together these used 706 vCPU-hours."]}}